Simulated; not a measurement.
{"formula": "ZrPd4Zn2In", "space_group": "P4/mmm", "property": "plasma frequency and Fermi velocity", "method": {"name": "r²SCAN", "program": "The DFT code and BoltzTraP2 26.3.1", "known_error": "In our tests on 28 metals, its plasma frequencies missed the measured ones by 13% in the median and were mostly too high, most of all in the magnets Fe and FeSn, at 1.7 and 2.6 times the measured."}, "notes": ["BoltzTraP2 interpolated the bands from 384 irreducible k-points. The sums over the Fermi surface are at 300 K, without spin–orbit coupling. The plasma frequency is Drude's, unscreened. All electrons are taken to have one mean free path λ, which isn't calculated. Correlations that make electrons heavier are left out."], "structure": {"cell": {"a": 4.613, "c": 6.025}, "sites": [["Zr", "1a", 0, 0, 0], ["Pd", "4i", 0, 0.5, 0.2543], ["Zn", "1b", 0, 0, 0.5], ["Zn", "1c", 0.5, 0.5, 0], ["In", "1d", 0.5, 0.5, 0.5]], "relaxed_in": "r²SCAN", "starting_structure": "a calculated one from the Open Quantum Materials Database"}, "values": {"plasma_frequency_eV": 5.28, "rms_fermi_velocity_1e5_m_per_s": 6.38, "resistivity_times_mean_free_path_1e-16_ohm_m2": 12.1, "lowest_plasma_frequency_eV": 4.02, "highest_plasma_frequency_eV": 5.8, "resistivity_times_mean_free_path_along_best_axis_1e-16_ohm_m2": 10.5, "resistivity_times_mean_free_path_along_worst_axis_1e-16_ohm_m2": 17.7}, "ground_state": {"method": "r²SCAN", "program": "dft", "energy_above_hull_meV_per_atom": 75, "magnetic_order": "none"}, "notes_on_the_results": {"notes": ["The plasma frequency is 5.80 eV in the ab plane and 4.02 along c, with a root mean square of 5.28. On their own k-mesh, these sums have 0.42 states per eV and atom at the Fermi level.", "The resistivity times λ is 10.5 × 10⁻¹⁶ Ω m² in the ab plane and 17.7 along c, with a harmonic mean of 12.1."]}, "run_times": {"this_property": ["r²SCAN single point with band energies, 2 runs (8 atoms, 360 k-points): 9 s (bands at 70 k-points) and 11 s (bands at 164 k-points) on 4 vCPUs (AMD EPYC).", "r²SCAN single point with band energies, 3 runs (8 atoms, 360 k-points): from 9 s (bands at 384 k-points) to 22 s (bands at 320 k-points) on 16 vCPUs, summing to 42 s.", "BoltzTraP2, band interpolation and Boltzmann transport, 3 runs (8 atoms, 5 bands): from 8 s (70 irreducible k-points) to 12 s (384 irreducible k-points) on 4 vCPUs (AMD EPYC), summing to 28 s.", "Together these used 14 vCPU-minutes."]}}